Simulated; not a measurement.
{"formula": "Rb2SnBr6", "space_group": "Fm-3m", "property": "the gap and the moments in HISS, a hybrid with two range separations", "method": {"name": "a middle-range hybrid, starting from the crystal as relaxed in r²SCAN+rVV10", "program": "dft", "run_in": "HISS", "in_general": "HISS has exact exchange only at middle range (Lucero et al., 2012). Spin–orbit coupling and zero-point motion are left out. Allowing for those, in our tests it usually beat HSE06 in main-group semiconductors above 1.5 eV (tetrahedral ones mostly within 0.3), copper and silver halides, and wide-gap ionic crystals, though there it stays too narrow. Narrower gaps were too wide, and transition-metal oxides' by up to 3 eV. The DFT code gives the levels and the moments, and our own scripts find the band edges among them.", "caveats": ["The authors of HISS fitted its three parameters partly to the band gaps of a small set of solids, and this crystal may have been among them."]}, "notes": ["The DFT code calculated the crystal as relaxed in r²SCAN+rVV10, with no atom moved, in HISS, which has exact exchange only at middle range, on PBE: at most 36%, where two electrons are 0.8 Å apart, and none where they meet or are far apart."], "structure": {"cell": {"a": 10.588}, "sites": [["Rb", "8c", 0.25, 0.25, 0.25], ["Sn", "4a", 0, 0, 0], ["Br", "24e", 0.2468, 0, 0]], "relaxed_in": "r²SCAN+rVV10", "starting_structure": "a calculated one from the Materials Project"}, "values": {"band_gap_by_HISS_in_eV": 2.68, "excess_of_the_least_direct_gap_over_the_band_gap_by_HISS_in_eV": 0}, "notes_on_the_results": {"notes": ["Band gap (HISS): 2.68 eV, direct, at Γ. r²SCAN+rVV10's own gap is 1.55 eV, and direct."]}, "run_times": {"this_calculation": ["HISS single point with band energies (9 atoms, 3×3×3 k-mesh, bands at 3 k-points): 21 s on 16 vCPUs (AMD EPYC)."]}}